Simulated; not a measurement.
{"formula": "LiAc2TcO6", "space_group": "P2_1/c", "property": "magnetic ordering temperature, exchange couplings and magnons", "method": {"name": "r²SCAN fit to collinear orders' energies, with a classical Monte Carlo", "program": "The DFT code and UppASD 6.0.2", "known_error": "On insulators in our tests, it came within a quarter of the measured ordering temperature for 8 of 17, and was mostly too high."}, "notes": ["These values belong to the calculated collinear order, which may well not be the real one, and another order would have others.", "The couplings are from the energies of collinear orders, with the relaxed crystal held. 17 runs were made, in cells of up to 40 atoms. The k-meshes have 36 to 72 points. The order's distortion, which is averaged out of the structure, is left out of these runs too. It lowers the calculated order, so the model can understate that order's stability and its ordering temperature.", "The model leaves out anisotropy, which can hold a collinear order against a small gain.", "The Curie–Weiss temperature is much rougher than an ordering temperature, and can have the wrong sign where couplings compete.", "A coupling's neighbours are the number of such pairs that an atom of its first site has, on average.", "With the same couplings, quantum spins S would have mean-field and Curie–Weiss temperatures (S + 1)/S times as large as these classical ones.", "The values leave out spin–orbit coupling.", "The remaining notes are on the crystal's structure and ground state.", "r²SCAN can choose the wrong magnetic order, or give one to a crystal that really has none."], "caution": "Some of these results are doubtful; see the notes after them.", "values": {"neel_temperature_K": null, "mean_field_temperature_K": null, "curie_weiss_temperature_K": 28, "model_keeps_the_order": false, "magnon_bandwidth_meV": null, "mean_spins_with_what_they_induce_μB": {"Tc": 2.0}, "chief_couplings": [{"pair": "Tc–Tc", "distance_Å": 5.64, "neighbours": 2, "spins": "opposed", "J_meV": -3.8}, {"pair": "Tc–Tc", "distance_Å": 5.64, "neighbours": 4, "spins": "half opposed", "J_meV": 3.39}, {"pair": "Tc–Tc", "distance_Å": 5.64, "neighbours": 4, "spins": "half opposed", "J_meV": 2.44}, {"pair": "Tc–Tc", "distance_Å": 5.74, "neighbours": 2, "spins": "opposed", "J_meV": -3.27}, {"pair": "Tc–Tc", "distance_Å": 7.89, "neighbours": 2, "spins": "parallel", "J_meV": -0.49}, {"pair": "Tc–Tc", "distance_Å": 8.05, "neighbours": 2, "spins": "parallel", "J_meV": -0.48}]}, "structure": {"cell": {"a": 5.738, "b": 5.644, "c": 9.768, "beta": 126.15}, "sites": [["Li", "2a", 0, 0, 0], ["Ac", "4e", 0.2525, 0.0132, 0.7485], ["Tc", "2d", 0.5, 0, 0.5], ["O", "4e", 0.1984, 0.002, 0.2594], ["O", "4e", 0.2758, 0.7305, 0.035], ["O", "4e", 0.3065, 0.2463, 0.0311]], "relaxed_in": "r²SCAN", "starting_structure": "a calculated one from the Alexandria database"}, "ground_state": {"method": "r²SCAN", "program": "dft", "energy_above_hull_meV_per_atom": 0, "magnetic_order": "antiferromagnetic"}, "notes_on_the_results": {"notes": ["They are fitted to E = −Σ J e·e over pairs of unit vectors, so a positive J favours parallel spins. There are 6 couplings, out to 8.0 Å, which take in those of longer bonds. The fit has no separate term for one bond within that reach, at 8.05 Å, so its coupling is either missing or taken in by others. The fit misses the energies by 0.49 meV per spin, where those energies span 27 meV per spin. So large a misfit could hide weak couplings that matter, so the results are rough.", "All of one atom's couplings add up to: Tc +12.2 meV. In such a sum each counts as positive where it favours this order. In the model, parallel spins lie 2.5 meV per spin above this order, with the structure held.", "Cooled in UppASD, the model ends in a spiral or canted state, 1.1 meV per spin below this order. That gain is 15.4% of the cooled state's energy. In that state the Tc–Tc pairs at 5.64 Å that are opposed in this order have a mean cosine of −0.32, and the Tc–Tc pairs at 5.64 Å that are parallel in this order have a mean cosine of 0.00.", "In a classical Monte Carlo (UppASD) the cooled state orders at 28 K, against 55 K in mean field. Since that state isn't the collinear order that was calculated, neither of its temperatures is given as a value.", "The remaining notes are on the crystal's structure and ground state.", "In its magnetic order, a distortion shifts atoms by up to 0.01 Å, which is averaged out in the structure that is given.", "The ground state's band edges weren't searched for again with spin–orbit coupling, so its gap with that may be too wide.", "Without a U, the gap in r²SCAN of a compound with moments on an open d shell can be several times too narrow."]}, "run_times": {"this_property": ["r²SCAN single point, 17 runs (spin-polarised): from 23 s (20 atoms, 72 k-points) to 2.7 min (40 atoms, 40 k-points) on 16 vCPUs, summing to 18 min.", "UppASD, classical Heisenberg Monte Carlo temperature scan with the model's ground state (4 spins and 32 couplings per cell, supercells of some thousands of spins): 2.5 min on 16 vCPUs (AMD EPYC).", "Together these used 5.5 vCPU-hours."]}}